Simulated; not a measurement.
{"formula": "K3Ti8O17", "space_group": "Cm", "property": "orbital make-up of the electronic states", "method": {"name": "r²SCAN+U (U = 1.4 eV on Ti), with Löwdin's projections of the states", "program": "our DFT code", "known_error": "In our tests on eleven compounds of Cr to Ni, VASP's U, which acts on other orbitals than our DFT code's, gave the d states 1 to 9 points more of the valence edge, in one made the lowest empty state another band's, and moved the d states' centre up by up to 0.4 eV and the anion's p down by up to 0.6 in the five where those were compared, while another choice of orbitals often changes a share by 10 to 60% of itself."}, "notes": ["Our DFT code projects the states on free atoms' orbitals, made orthogonal by Löwdin's method, and our own script averages over energy, so counts and shares are approximate.", "A shell's centre is the mean energy of the middle 80% of its filled states, over all its element's atoms, and its marks are the means around their 10% and 90% points. Its count includes its share of the bonds, so a formally empty shell has one too.", "What a shell has below the lowest energy that is counted, as in the 2s bands of N, O and F, is left out, so its count can be short.", "Energies are from the valence-band top, and states are counted down to −12 eV, or −17 for K 3p. A shell may have gaps between its marks, so its centre is a mean and needn't be a level. Weight in a distant band can pull a mark far out, and the centre too.", "The U lowers the filled states of the shell that it acts on and raises the empty ones, so these figures depend on its size.", "The shares of the highest filled and the lowest empty state are means over any states that are degenerate with them. Those within 0.3 eV can differ, since a flatter band nearby can outweigh that state.", "The rest of the states lies in shells that aren't named, such as most elements' outer s, or in no orbital, as between the atoms. Most metals' empty p shells aren't projected on, so their neighbours' counts and shares take in part of that weight.", "The remaining notes are on the crystal's structure and ground state.", "r²SCAN+U can choose the wrong magnetic order, or give one to a crystal that really has none.", "A U can give moments to a compound with one d electron that really has none, as it does the metal SrVO₃, and VO₂, whose ions really pair."], "caution": "The crystal's structure or ground state is in some doubt; see the notes after the results.", "structure": {"cell": {"a": 15.746, "b": 3.805, "c": 12.107, "beta": 94.95}, "sites": [["K", "2a", 0, 0, 0], ["K", "2a", 0.0484, 0, 0.2918], ["K", "2a", 0.1159, 0, 0.6584], ["Ti", "2a", 0.3153, 0, 0.0049], ["Ti", "2a", 0.3593, 0, 0.2588], ["Ti", "2a", 0.4067, 0, 0.5098], ["Ti", "2a", 0.4491, 0, 0.7643], ["Ti", "2a", 0.6705, 0, 0.9098], ["Ti", "2a", 0.7094, 0, 0.1603], ["Ti", "2a", 0.7547, 0, 0.4143], ["Ti", "2a", 0.8012, 0, 0.6675], ["O", "2a", 0.1973, 0, 0.9275], ["O", "2a", 0.2433, 0, 0.1622], ["O", "2a", 0.2853, 0, 0.4032], ["O", "2a", 0.3303, 0, 0.6486], ["O", "2a", 0.3849, 0, 0.8999], ["O", "2a", 0.4077, 0, 0.1291], ["O", "2a", 0.4503, 0, 0.3699], ["O", "2a", 0.4939, 0, 0.6119], ["O", "2a", 0.5541, 0, 0.8342], ["O", "2a", 0.6177, 0, 0.0677], ["O", "2a", 0.666, 0, 0.3013], ["O", "2a", 0.7093, 0, 0.5443], ["O", "2a", 0.7305, 0, 0.7694], ["O", "2a", 0.7879, 0, 0.0255], ["O", "2a", 0.8319, 0, 0.2696], ["O", "2a", 0.873, 0, 0.5095], ["O", "2a", 0.9205, 0, 0.7494]], "relaxed_in": "r²SCAN+U (U = 1.4 eV on Ti)", "starting_structure": "a calculated one from the Materials Project"}, "values": {"filled_shells": {"K 3p": {"electrons_per_atom": 6.0, "centre_eV": -14.17, "lower_mark_eV": -14.6, "upper_mark_eV": -13.9}, "Ti 3d": {"electrons_per_atom": 2.0, "centre_eV": -5.56, "lower_mark_eV": -7.0, "upper_mark_eV": -3.0}, "O 2p": {"electrons_per_atom": 4.9, "centre_eV": -4.97, "lower_mark_eV": -6.8, "upper_mark_eV": -3.5}}, "shares_within_0.3_eV_of_the_valence_band_top_percent": {"Ti 3d": 89, "O 2p": 10, "the rest": 1}, "shares_within_0.3_eV_of_the_conduction_band_bottom_percent": {"Ti 3d": 92, "O 2p": 6, "the rest": 2}, "shares_of_the_highest_filled_state_percent": {"Ti 3d": 89, "O 2p": 9, "the rest": 2}, "shares_of_the_lowest_empty_state_percent": {"Ti 3d": 97, "O 2p": 2}, "other_spins_edge_below_the_valence_band_top_eV": 3.01, "other_spins_edge_above_the_conduction_band_bottom_eV": 0.02, "top_and_bottom_have_opposite_spins": false}, "ground_state": {"method": "r²SCAN+U", "program": "our DFT code", "energy_above_hull_meV_per_atom": 0, "magnetic_order": "ferromagnetic", "kind_of_order_is_decided_in_this_method": false}, "notes_on_the_results": {"notes": ["The highest energy at which K 3p holds most of the states is −13.78 eV, and the next band begins 6.05 eV above that.", "The remaining notes are on the crystal's structure and ground state.", "The magnetic order is undecided, since the lowest states are too close to rank with confidence.", "The electrons with a U may settle in several states, and this is the lowest that a search found in this cell."]}, "run_times": {"this_property": ["Our DFT code, r²SCAN+U single point with density of states (28 atoms, 192 k-points, 1,125-point k-mesh for the density of states, spin-polarised): 9.4 min on 16 vCPUs (Intel Xeon)."]}}